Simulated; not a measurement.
{"property": "core-level binding energies and their shifts (XPS)", "surface": "AlN(0001), with NH₂ on three in four of the top Al atoms and NH₃ on the rest", "species": "GaMe3 (trimethylgallium), adsorbed whole. Its Ga is bonded to 1 N of the surface.", "structure_from": "r²SCAN+rVV10 in our DFT code relaxed it, after a search with a learned potential. It's the lowest structure found in which the adsorbate stays whole, and its reactions, which may lead lower, weren't searched for. In that functional it lies at -0.83 eV from the clean slab and the free adsorbate.", "series": ["Core levels after adsorption of the compounds MMe3 on AlN(0001), with NH₂ on three in four of the top Al atoms and NH₃ on the rest, changing the central atom M", "Core levels after adsorption of GaMe3 on NHx-ended nitrides, changing the nitride", "Core levels after adsorption of GaMe3 on AlN(0001), changing how the surface is ended"], "slab": "The slab was cut from the bulk crystal, with 4 bilayers, and H on three in four of the back's N atoms, which fills its bands. The lowest 2 bilayers and those H are held. The best arrangements from annealing with the learned potential PET-MAD-S were at most 0.01 eV lower in DFT. Here its cell has 60 N, 48 Al, 45 H, Ga and 3 C in all, on 1.00 nm², which makes 1.00 of the added species per nm². The slab is undoped, so the field of the crystal's spontaneous polarisation isn't screened by carriers. Its lowest empty level lies at its back, which narrows its gap and can take an adsorbate's electron.", "definition": "A binding energy is the energy that takes one electron out of that atom's core shell, with the other electrons relaxed and the nuclei held, as in the main line of an X-ray photoelectron spectrum (XPS). It counts from the clean face's vacuum level, with the substrate's own lines held where they are on the clean face, as spectra are aligned in practice. A measured spectrum counts from the sample's Fermi level, and so lies several eV lower, so it's the distances between the lines here, the substrate's included, that compare with one. A shift is this line less the other, so that a positive one is a higher binding energy. Its initial-state part is the change in the depth of the shell's Kohn–Sham level without a hole, and its final-state part is the rest, which is negative where the hole is better screened. Satellites, multiplets and vibrations are left out.", "method": "Plane-wave PAW DFT in VASP 6.6.1, in r²SCAN, HSE06 and PBEsol, all on that one structure, with a cutoff of 450 eV, real-space projectors, Gaussian smearing of 0.05 eV, the Γ point, and the Coulomb kernel cut off across the vacuum. The PAW files are N_GW, Al_GW, H, Ga_d and C. Each energy is the difference of two self-consistent total energies, with and without the hole (ΔSCF). The hole is spherical and has no spin, and the rest of the core is frozen. The runs have no spin. The electron leaves the slab. Our own classical correction turns the thin slab, with a hole in every cell, into a thick solid with one hole. It treats the hole as a charge in a layered dielectric (after Komsa and Pasquarello, Phys. Rev. Lett. 110, 095505, 2013), whose permittivity is the slab's own answer to a field in r²SCAN. With a hole the bands' fillings are held, with few or no empty bands, so VASP's warnings of too few bands and of their order are expected. The energy is minimised until a step gains under 3 meV, or for at most 16 steps (twice, if those still gain over 30), in PBEsol from the ground state's orbitals, and then in each other functional from the last one's. That aims at the state which grows out of the ground state, though where the hole pulls an empty level down, electrons can drift into it. Charges are Bader's, from critic2, and count the hole's own. They're only a rough guide to a shift, since a hole makes its atom's basin swell, and the border between two atoms of one element moves easily. So a species' gain of Bader electrons overstates what the hole draws from the slab, most of all where its atom is bonded to the surface. A bond here is a distance within about 0.4 Å of the sum of two covalent radii.", "scale": "The calculation gives only differences, so each functional is made to match one measured line of each element, which no shift depends on: Ga 2p3/2 at 1116.4 eV from the Fermi level in gallium (as given by the X-Ray Data Booklet), with HSE06 made to match r²SCAN on GaMe3 gas instead; C 1s at 290.84 eV in CH4 gas (as given by Wang and Chong, 2025); N 1s at 405.52 eV in NH3 gas (as given by Jana and Herbert, 2023); Al 2p3/2 at 72.7 eV from the Fermi level in aluminium (as given by Preobrajenski et al., 2021), with HSE06 made to match r²SCAN on AlCl3 gas instead. ", "known_errors": "Our lab check was on OH, water and small molecules on oxides, half of them on TiO₂. r²SCAN missed 14 measured shifts between two lines of one element in one sample by 0.30 eV on average, or 11% of their mean size (HSE06 by 0.31 eV and PBEsol by 0.29 eV), and by 1.1 at most, and had the right sign in 14 of the 14 of 0.2 eV or more. It missed 4 distances between lines of unlike elements by 0.34 eV on average, or 0.16% (HSE06 by 0.26 eV and PBEsol by 0.53 eV), and by 0.5 at most. That met our own marks. It had no case like this one, with such a species on this sort of substrate, so these values' errors may be larger. The scale of Ga and Al is set in a metallic crystal, and carries over to other materials less well. On such scales r²SCAN's binding energies of gases were off from measurements by -0.1 to +0.1 eV for Sn, -1.2 to -0.3 eV for Ti, -1.1 to -0.3 eV for Cr, +0.3 to +0.4 eV for Fe and +0.2 to +0.9 eV for Co (at most 0.3%), and no other element was tested. A distance between such a line and another element's has that error too, and shifts between like compounds should be surer. On the molecules by which we chose the PAW files, r²SCAN's shifts differed on average from those of all-electron PySCF, whose whole core relaxes, by 0.04 eV for Ga (2%; 4 molecules; 0.29 eV in the final-state part alone), 0.05 eV for C (1%; 10 molecules; 0.03 eV in the final-state part alone), 0.04 eV for N (1%; 8 molecules; 0.02 eV in the final-state part alone) and 0.15 eV for Al (6%; 6 molecules; 0.09 eV in the final-state part alone). In tests on a few insulators and semiconductors, a line moved by 0.03 eV on average and 0.16 at most with the holes twice as far apart, at the same coverage (21 holes, in PBEsol); by 0.03 eV on average and 0.10 at most with a thicker slab (9 holes, in PBEsol); by 0.01 eV on average and 0.08 at most with a finer k-mesh (15 holes, in PBEsol); by 0.03 eV on average and 0.13 at most with a cutoff of 600 eV and exact projectors (9 holes, in r²SCAN). Between our thin slabs of one compound, the distance of the substrate's own lines from each other varies by up to about 0.4 eV (0.7 in SrTiO₃). No shift of a surface species from a free molecule was checked against measurements, and such a one also has the error of the face's vacuum level. The lines are for this coverage, and include the field of the species in the other cells. In three PBEsol tests outside metals, a quarter of the coverage moved a line by 0.14 to 0.37 eV, or 14 to 27% of the species' change to the vacuum level. A line also depends on its structure: bonds 0.02 Å shorter moved one molecule's Hf 4f by 0.22 eV.", "substrate": {"about": "Its own lines are of a hole on one atom near the clean slab's middle, which is only 6 Å under its outermost atoms, moved by their initial-state shifts to the mean of that element's atoms there.", "doubt": "This polar slab has a field of its own, which tilted the inner levels by about 0.38 eV a bilayer in a PBEsol test of one ending. That lowers the top's lines against the substrate's own by roughly 0.55 eV, which isn't taken out, and can be most of a shift.", "binding_energy_eV": {"Al 2p3/2": {"r²SCAN": 77.44, "HSE06": 77.35, "PBEsol": 77.28}, "N 1s": {"r²SCAN": 400.7, "HSE06": 400.76, "PBEsol": 400.84}}, "standard_deviation_of_those_atoms'_levels_in_r²SCAN_eV": {"Al": 0.2, "N": 0.01}, "electronic_permittivity_in_the_slab's_middle_in_r²SCAN": 4.3, "change_of_the_vacuum_level_from_the_clean_face's_in_r²SCAN_eV": 0.86}, "lines": [{"line": "Ga 2p3/2", "atom": "Ga1", "which_is": "Ga in GaMe3, bonded to 3 C, and to N of the surface", "atoms_like_it_with_itself": 1, "bond_lengths_ang": {"C": [1.98, 1.99, 1.99], "surface N": [2.31]}, "height_over_the_clean_face's_outermost_heavy_atom_ang": 2.4, "binding_energy_eV": {"r²SCAN": 1120.43, "HSE06": 1120.44, "PBEsol": 1120.32}, "shifts": [{"from": "free GaMe3's Ga bonded to 3 C", "eV": {"r²SCAN": -2.72, "HSE06": -2.72, "PBEsol": -2.75}, "initial-state_part_in_r²SCAN_eV": -1.43, "final-state_part_in_r²SCAN_eV": -1.29}], "in_r²SCAN": {"bader_charge_without_and_with_the_hole_e": [1.28, 1.53], "species'_gain_of_bader_electrons_with_the_hole": 0.18, "correction_for_the_hole's_images_already_included_eV": 3.82}}, {"line": "C 1s", "atom": "C2", "which_is": "C in GaMe3, bonded to 3 H and Ga", "atoms_like_it_with_itself": 3, "bond_lengths_ang": {"H": [1.09, 1.09, 1.1], "Ga": [1.99]}, "height_over_the_clean_face's_outermost_heavy_atom_ang": 2.9, "binding_energy_eV": {"r²SCAN": 287.46, "HSE06": 287.47, "PBEsol": 287.53}, "shifts": [{"from": "free GaMe3's C bonded to 3 H and Ga", "eV": {"r²SCAN": -2.12, "HSE06": -2.13, "PBEsol": -2.14}, "initial-state_part_in_r²SCAN_eV": -1.03, "final-state_part_in_r²SCAN_eV": -1.09}], "in_r²SCAN": {"bader_charge_without_and_with_the_hole_e": [-0.38, -1.21], "species'_gain_of_bader_electrons_with_the_hole": 0.11, "range_of_the_like_atoms'_initial-state_shifts_from_this_one_eV": [-0.03, 0.12], "correction_for_the_hole's_images_already_included_eV": 3.91}}, {"line": "N 1s", "atom": "N3", "which_is": "surface N bonded to 2 H and Al, and to Ga of the species", "atoms_like_it_with_itself": 1, "bond_lengths_ang": {"H": [1.02, 1.04], "Al": [1.94], "species Ga": [2.31]}, "hydrogen_bonds": ["accepted from N, 2.12 Å from the H", "donated to N, 1.94 Å from the H", "donated to N, 2.12 Å from the H", "accepted from N, 2.39 Å from the H"], "height_over_the_clean_face's_outermost_heavy_atom_ang": 0.1, "binding_energy_eV": {"r²SCAN": 401.7, "HSE06": 401.73, "PBEsol": 401.73}, "shifts": [{"from": "the substrate's own line", "eV": {"r²SCAN": 1.0, "HSE06": 0.97, "PBEsol": 0.89}, "initial-state_part_in_r²SCAN_eV": 0.47, "final-state_part_in_r²SCAN_eV": 0.53}], "in_r²SCAN": {"bader_charge_without_and_with_the_hole_e": [-1.64, -1.44], "correction_for_the_hole's_images_already_included_eV": 3.5}}], "agreement_of_the_functionals": {"shifts_whose_sign_they_agree_on": 3, "shifts_whose_sign_they_disagree_on": 0, "their_mean_span": "0.06 eV, or 3% of the shifts' mean size"}, "clean_face's_top_atoms'_binding_energies_in_r²SCAN_eV": ["N bonded to 2 H and Al, 0.0 Å deep: 401.50", "N bonded to 3 H and Al, 0.0 Å deep: 403.39", "N bonded to 4 Al, 2.5 Å deep: 400.50"], "structure": {"about": "In Å, with z along the outward normal. The atoms with lines are numbered, and the rest of the species and the slab's nearest atoms follow.", "cell_ang": [[10.752, 0.0, 0.0], [-5.376, 9.311, 0.0], [0.0, 0.0, 25.0]], "atoms": ["Ga1 0.00 0.00 0.00", "C2 -1.70 -0.89 0.51", "N3 -0.02 0.36 -2.28", "C 0.13 1.90 0.55", "H 1.04 2.39 0.21", "H 0.15 1.93 1.64", "H -0.73 2.49 0.23", "H -1.64 -0.96 1.60", "H -1.81 -1.91 0.14", "H -2.61 -0.34 0.27", "C 1.57 -1.12 0.48", "H 1.59 -2.12 0.04", "H 2.54 -0.64 0.32", "H 1.47 -1.26 1.56", "H -0.78 1.02 -2.09", "H 0.82 0.95 -2.16", "Al -0.03 0.31 -4.21", "H -0.03 -1.75 -2.05", "H 2.00 -0.83 -1.83", "H -2.16 -0.69 -1.88", "H 0.66 2.92 -2.00", "H -1.00 3.05 -2.10", "H -2.81 -2.14 -2.05", "H 2.62 -3.35 -1.93", "H 0.68 -3.27 -2.04", "H 3.42 -1.63 -1.88", "H -2.68 1.13 -1.84", "H 2.60 2.82 -1.88", "H -1.00 -3.11 -2.11", "N 2.80 -1.04 -2.41", "H 2.84 1.18 -1.81", "N -2.86 -1.19 -2.41", "N -0.10 3.46 -2.40", "N 2.48 1.94 -2.37", "N -0.09 -2.70 -2.40", "H -4.47 -0.25 -2.13", "N -2.64 2.00 -2.37", "N -0.92 1.87 -4.85"]}, "run_times": ["the ground state of a slab in VASP, in PBEsol and then r²SCAN and then HSE06, with its answer to a field (157 atoms): 902 s on 16 vCPUs (AMD EPYC).", "a core hole of a slab in VASP, in PBEsol and then r²SCAN and then HSE06, 3 runs (157 atoms): 504 to 648 s each on 16 vCPUs (AMD EPYC)."]}